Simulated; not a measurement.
{"formula": "MgSb2F12", "space_group": "P-1", "property": "Mössbauer parameters", "of": {"nucleus": "121Sb"}, "method": {"name": "r²SCAN+rVV10", "program": "dft", "known_error": "In our tests its isomer shifts missed 16 measured ones by 0.5 mm/s on average, and its quadrupole couplings missed 83 measured ones of various elements, three of them Sb's, by 10% in the median."}, "notes": ["The parameters are for atoms at rest. Velocities are for the γ ray of 37.13 keV. The coupling is eQVzz, for the ground level's tabulated quadrupole moment Q of −543 mb (Stone, IAEA, INDC(NDS)-0833, 2021).", "The isomer shift is against InSb, from the density at the nucleus by a straight line that is fitted to the measured shifts of 16 sites. In our tests that line put InSb itself at +0.47 mm/s, and not at zero. How well it ranks similar crystals hasn't been tested.", "Spin–orbit coupling is left out, which can move the gradients at and beside Sb. In our tests it moved some heavy elements' by next to nothing, and Bi's in Bi₂Se₃ by over half.", "The remaining notes are on the crystal's structure and ground state.", "The gap of a halide in r²SCAN+rVV10 is typically 25 to 35% too narrow, by our tests."], "values": {"sites": {"Sb": {"isomer_shift_mm_per_s": 9.92, "quadrupole_coupling_mm_per_s": -2.33, "Vzz_1e21_V_per_m2": 5.31, "asymmetry": 0.22, "Vzz_axis": "at 61° to its shortest bond (to F)"}}}, "structure": {"cell": {"a": 4.933, "b": 5.337, "c": 8.507, "alpha": 74.33, "beta": 89.59, "gamma": 63}, "sites": [["Mg", "1a", 0, 0, 0], ["Sb", "2i", 0.2654, 0.5104, 0.7337], ["F", "2i", 0.0092, 0.7339, 0.8724], ["F", "2i", 0.0345, 0.2604, 0.4468], ["F", "2i", 0.0737, 0.26, 0.807], ["F", "2i", 0.4502, 0.7464, 0.0636], ["F", "2i", 0.4575, 0.7456, 0.7112], ["F", "2i", 0.4617, 0.7467, 0.3708]], "relaxed_in": "r²SCAN+rVV10", "starting_structure": "a guess, made by putting other elements into another crystal's structure, and relaxing or resizing it with learned potentials"}, "ground_state": {"method": "r²SCAN+rVV10", "program": "dft", "energy_above_hull_meV_per_atom": 0, "magnetic_order": "none"}, "notes_on_the_results": {"notes": ["By Löwdin's projections, Sb's valence shell holds 0.87 s and 1.45 p electrons, of which the p orbital along the axis of Vzz holds 0.48 electrons, and the two across it 0.49 each on average. These counts move charge from anions to cations, so they compare only between sites with like neighbours, and to about 0.03 electron. In our tests an imbalance of under 0.2 electron followed the gradient poorly. In a few test crystals an s electron was worth about −19 mm/s of shift, and a p electron +1."]}, "run_times": {"this_property": ["r²SCAN+rVV10 single point with electric field gradients (15 atoms, 224 k-points): 9 s on 16 vCPUs (AMD EPYC).", "r²SCAN+rVV10 single point (15 atoms, 224 k-points): 13 s on 16 vCPUs (AMD EPYC).", "Together these used 5.9 vCPU-minutes."]}}